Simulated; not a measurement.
{"formula": "Ti4Co3Pd", "space_group": "R-3m", "property": "relaxed structure and formation energy", "method": {"name": "r²SCAN", "program": "dft", "known_error": "On magnetic metals in our tests, it missed measured formation enthalpies by 0.08 eV per atom and volumes by 2% on average. Its competing phases and elements may have used any of our builds. Put on one zero, their energies agreed within 0.13 meV per atom in nine of ten, but about one magnetic run in fifty ended in another state."}, "notes": ["A learned potential took the relaxation's first steps, and DFT finished it. No distortion of lower symmetry was looked for, except any that an order of spins or orbitals brings, so the crystal may be unstable against one.", "The hull is built from a list of measured and predicted phases of these elements, in the same method. Most of those were relaxed by a learned potential and then loosely by DFT, which in a few left the potential's cell as it was.", "In our tests the cohesive energies of 22 transition metals missed by 0.4 eV per atom on average, and a compound carries its elements' errors in proportion.", "The states at the Fermi level are averaged over about 0.1 eV.", "A label such as Ti1 counts that element's sites, in the structure's order.", "The formation energy is relative to ω-Ti (lower in r²SCAN than its usual form), ferromagnetic fcc Co (lower in r²SCAN than its usual form) and fcc Pd (ferromagnetic in r²SCAN, unlike the real metal; the moments lower that metal by about 10 meV per Pd atom).", "Our list of phases has no other structure of this formula, so none was compared.", "r²SCAN puts the magnetic metals Cr, Fe and Co too low in energy beside many of their compounds, so one that has been made can seem unstable, most of all where that element is among its competing phases. In our tests, the formation energies of CoSb, Co₂P, Zr₂Co, HfCo₂, FeGe, FeSi and Cr₃Si lay about 0.1 to 0.2 eV per atom above measured ones, but those of Pt's alloys with Cr or Fe (CrPt₃, FePt, FePt₃ and Fe₃Pt) lay about as far below.", "r²SCAN can give a metal moments that are too large, or that the real one lacks, and can choose the wrong order."], "caution": "Some of these results are doubtful; see the notes after them.", "values": {"formation_energy_eV_per_atom": -0.384, "energy_above_hull_meV_per_atom": 60, "cohesive_energy_eV_per_atom": 5.01, "band_gap_eV": 0.0, "states_at_fermi_level_per_eV_per_atom": 0.99, "unenhanced_sommerfeld_coefficient_mJ_per_K2_per_mol_of_atoms": 2.33, "density_g_per_cm3": 7.01, "volume_Å3_per_atom": 14.05, "magnetic_order": "ferromagnetic", "kind_of_order_is_decided_in_this_method": false, "net_moment_μB_per_formula_unit": 2.19, "dimensions_of_bonding": 3, "is_polar": false, "nearest_neighbours_Å": {"Ti–Co": 2.54, "Ti–Pd": 2.67}, "neighbours": {"Ti1": "5 Co (1 at 2.54, 3 at 2.60 and 1 at 2.72 Å), 3 Pd at 2.67 Å and 6 Ti (3 at 3.03 and 3 at 3.15 Å)", "Ti2": "7 Co (1 at 2.56, 3 at 2.61 and 3 at 2.66 Å), 1 Pd at 2.70 Å and 6 Ti (3 at 2.96 and 3 at 3.03 Å)", "Co1": "8 Ti (2 at 2.54 and 6 at 2.61 Å) and 6 Co at 3.04 Å", "Co2": "8 Ti at 2.56 to 2.72 Å, 3 Co at 3.04 Å and 3 Pd at 3.04 Å", "Pd": "8 Ti (6 at 2.67 and 2 at 2.70 Å) and 6 Co at 3.04 Å"}, "lowest_mixture_of_other_formulas": [{"formula": "TiCo", "space_group": "Pm-3m", "share_of_atoms": 0.75, "formation_energy_eV_per_atom": -0.408, "structure_is_from": "the Materials Project"}, {"formula": "Ti2Pd3", "space_group": "Cmcm", "share_of_atoms": 0.156, "formation_energy_eV_per_atom": -0.616, "structure_is_from": "the Materials Project"}, {"formula": "Ti2Pd", "space_group": "I4/mmm", "share_of_atoms": 0.094, "formation_energy_eV_per_atom": -0.453, "structure_is_from": "the Materials Project"}], "energy_above_that_mixture_meV_per_atom": 60}, "structure": {"cell": {"a": 4.303, "c": 21.032}, "sites": [["Ti", "6c", 0, 0, 0.1206], ["Ti", "6c", 0, 0, 0.3716], ["Co", "3a", 0, 0, 0], ["Co", "6c", 0, 0, 0.25], ["Pd", "3b", 0, 0, 0.5]], "relaxed_in": "r²SCAN", "before_relaxation": {"source": "a calculated one from the Alexandria database", "space_group": "R-3m", "cell": {"a": 4.284, "c": 21.003}, "sites": [["Ti", "6c", 0, 0, 0.1196], ["Ti", "6c", 0, 0, 0.3709], ["Co", "3a", 0, 0, 0], ["Co", "6c", 0, 0, 0.2515], ["Pd", "3b", 0, 0, 0.5]]}}, "notes_on_the_results": {"notes": ["The magnetic order is undecided, since the lowest states are too close to rank with confidence."]}, "run_times": {"relaxation_and_ground_state": ["The learned potential PET-OMat, first guess at the structure, which DFT may not use (8 atoms): 7 s on 4 vCPUs (Intel Xeon).", "r²SCAN single point, 2 runs (8 atoms, spin-polarised): 24 s (108 k-points) and 26 s (256 k-points, light settings) on 4 vCPUs (Intel Xeon).", "r²SCAN relaxation, 3 runs (spin-polarised): from 16 s (8 atoms, 392 k-points, 5 steps) to 42 s (32 atoms, 84 k-points, 6 steps) on 16 vCPUs, summing to 87 s.", "r²SCAN single point, 7 runs (light settings): from 8 s (8 atoms, 256 k-points) to 34 s (16 atoms, 128 k-points, spin-polarised) on 4 vCPUs (Intel Xeon), summing to 2.2 min.", "r²SCAN single point, 8 runs (spin-polarised): from 8 s (16 atoms, 128 k-points, light settings) to 2.0 min (32 atoms, 216 k-points) on 16 vCPUs, summing to 3.8 min.", "r²SCAN single point with band energies (8 atoms, 864 k-points, bands at 213 k-points, spin-polarised): 20 s on 16 vCPUs (Intel Xeon).", "Together these used 1.7 vCPU-hours."]}}